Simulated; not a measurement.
{"formula": "C15H10O2", "space_group": "P-1", "property": "refractive index and optical absorption", "method": {"name": "r²SCAN+rVV10 by independent particles, moved to HSE06's gap, without excitons, local fields, phonons or spin–orbit coupling", "program": "dft", "known_error": "In our tests on three crystals of molecules or rare-gas atoms the refractive index was 6 to 9% too high, partly because their relaxed cells are denser than the measured ones."}, "notes": ["Local fields, which are strong in a molecule or a molecular ion, would lower the index most along its bonds, and can halve the birefringence, though they hardly changed a carbonate's.", "The onsets rest on HSE06's gap, which is too narrow in such crystals, and leave out excitons, which lower a real edge and so take back much of that error, or reverse it. In our two tests, that gap lay 0.3 and 0.4 eV above the measured edge of absorption.", "Coordinates of k are in the reciprocal axes of the conventional cell.", "The remaining notes are on the crystal's structure and ground state.", "In a crystal of molecules, the gap in r²SCAN+rVV10 was typically 35 to 45% narrower than by G₀W₀ in our tests."], "values": {"refractive_index_at_long_wavelengths": 1.91, "electronic_permittivity": 3.66, "refractive_index_at_589_nm": 2.02, "refractive_index_at_589_nm_by_polarisation": {"at 40° from c": 1.6, "at 31° from a": 2.03, "at 54° from c": 2.35}, "birefringence_at_long_wavelengths": 0.592, "birefringence_at_589_nm": 0.75, "abbe_number": 9.9, "onset_of_direct_absorption_at_1_per_μm_eV": 3.45, "onset_above_band_gap_eV": 0.04, "onset_of_direct_absorption_at_10_per_μm_eV": 3.45, "direct_absorption_at_589_nm_per_μm": 0, "efficiency_of_an_ideal_solar_cell_0.5_μm_thick_by_direct_absorption_percent": 1.5}, "structure": {"cell": {"a": 6.055, "b": 8.597, "c": 9.972, "alpha": 97.09, "beta": 92.94, "gamma": 101.29}, "sites": [["C", "2i", 0.0076, 0.451, 0.1934], ["C", "2i", 0.0459, 0.4221, 0.7059], ["C", "2i", 0.0799, 0.2161, 0.9912], ["C", "2i", 0.1292, 0.7976, 0.9543], ["C", "2i", 0.131, 0.6651, 0.3958], ["C", "2i", 0.1662, 0.6798, 0.855], ["C", "2i", 0.2185, 0.4627, 0.1401], ["C", "2i", 0.2528, 0.3462, 0.0383], ["C", "2i", 0.2631, 0.8589, 0.5611], ["C", "2i", 0.2894, 0.9973, 0.6522], ["C", "2i", 0.3357, 0.6376, 0.4403], ["C", "2i", 0.3467, 0.058, 0.2736], ["C", "2i", 0.3747, 0.1949, 0.3669], ["C", "2i", 0.4252, 0.762, 0.5483], ["C", "2i", 0.4886, 0.0367, 0.7355], ["H", "2i", 0.1091, 0.1256, 0.912], ["H", "2i", 0.1662, 0.0732, 0.6547], ["H", "2i", 0.1929, 0.0223, 0.2075], ["H", "2i", 0.2639, 0.9001, 0.9892], ["H", "2i", 0.244, 0.2644, 0.3758], ["H", "2i", 0.329, 0.6878, 0.813], ["H", "2i", 0.3547, 0.5634, 0.1762], ["H", "2i", 0.4149, 0.3577, -0.0048], ["H", "2i", 0.4149, 0.5425, 0.3991], ["H", "2i", 0.481, 0.8549, 0.1921], ["O", "2i", 0.0832, 0.7991, 0.4697], ["O", "2i", 0.2359, 0.3913, 0.7073]], "relaxed_in": "r²SCAN+rVV10", "starting_structure": "a measured one from the Crystallography Open Database"}, "ground_state": {"method": "r²SCAN+rVV10", "program": "dft", "energy_above_hull_meV_per_atom": 223, "magnetic_order": "none"}, "notes_on_the_results": {"notes": ["Every transition is moved up by 0.69 eV, which makes the least direct gap 3.45 eV, as in HSE06. The band gap in HSE06 is 3.41 eV, and without phonons nothing is absorbed between the two.", "The transition across r²SCAN+rVV10's least direct gap, at a point near k = (0.05, −0.21, 0.46), is weak: its Kane energy 2|p|²/m is 0.15 eV, as a mean over polarisations. The first transition at that point whose mean Kane energy is 1 eV or more lies 0.25 eV higher. But absorption is strong just above that gap, so the transition across the least direct gap doesn't describe the edge.", "Some polarisation reaches 1 per μm at 3.45 eV, and at 3.55 eV all of them do, a spread of 0.10 eV. The first polarisation lies at 51° from a and the last at 38° from c, 87° apart.", "Up to 10 eV, the mean ε₂, smoothed by 0.1 eV, has peaks of 5.7 at 3.6 eV, 2.4 at 4.6 eV, 6.7 at 6.1 eV and 1.5 at 7.8 eV."]}, "run_times": {"this_property": ["HSE06 single point with band energies (54 atoms, 24 k-points, bands at 7 k-points): 60 s on 32 vCPUs (Intel Xeon).", "r²SCAN+rVV10 single point with independent-particle optics (54 atoms, 40 k-points, 208 bands, k·p interpolation between the k-points): 21 s on 16 vCPUs (AMD EPYC).", "r²SCAN+rVV10 single point with independent-particle optics (54 atoms, 40 k-points, 1 k-point for the optics, 75 empty bands): 35 s on 16 vCPUs (Intel Xeon).", "Together these used 47 vCPU-minutes."]}}